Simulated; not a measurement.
{"formula": "TlSbSe2", "space_group": "P2_1/m", "property": "spontaneous polarisation and its reversal", "method": {"name": "the symmetry of the structure as r²SCAN+rVV10 relaxed it, within 0.03 Å", "program": "dft", "known_error": "A shallow polar well can be lost in this method, as that of SbSI, a real ferroelectric, was in our tests."}, "notes": ["The values leave out spin–orbit coupling.", "The remaining notes are on the crystal's structure and ground state.", "Without spin–orbit coupling, a narrow gap in r²SCAN+rVV10 of a compound of Sb, Te, Hg or Tl can be too wide as well as too narrow."], "values": {"spontaneous_polarisation_μC_per_cm2": 0}, "structure": {"cell": {"a": 9.125, "b": 4.1, "c": 12.734, "beta": 109.8}, "sites": [["Tl", "2e", 0.0551, 0.25, 0.3558], ["Tl", "2e", 0.6862, 0.25, 0.1416], ["Sb", "2e", 0.1876, 0.25, 0.1106], ["Sb", "2e", 0.5818, 0.25, 0.3894], ["Se", "2e", 0.0603, 0.25, 0.8954], ["Se", "2e", 0.2073, 0.25, 0.6067], ["Se", "2e", 0.6065, 0.25, 0.8852], ["Se", "2e", 0.6541, 0.25, 0.6049]], "relaxed_in": "r²SCAN+rVV10", "starting_structure": "a measured one from the Crystallography Open Database"}, "ground_state": {"method": "r²SCAN+rVV10", "program": "dft", "energy_above_hull_meV_per_atom": 0, "magnetic_order": "none"}, "notes_on_the_results": {"notes": ["The polar starting structure relaxes into one that isn't polar, and so has nothing to reverse.", "The remaining notes are on the crystal's structure and ground state.", "The crystal's relaxation began in space group P2_1 with 16 atoms in the primitive cell, and ended within 0.03 Å of the higher symmetry of space group P2_1/m."]}}